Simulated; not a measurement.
{"formula": "CsNiIrF6", "space_group": "Imma", "property": "refractive index and optical absorption", "method": {"name": "r²SCAN+U by independent particles, moved to HSE06's gap, without excitons, local fields, phonons or spin–orbit coupling", "program": "dft", "known_error": "We have no test on magnets, and in our tests on 54 other crystals with direct gaps over 1.2 eV, it missed the refractive index measured below the gap by 3% on average."}, "notes": ["In a magnet one shift for all transitions is crude, and those within an ion's own shell, which colour many such crystals, are missing. If p, d or f levels of Ir form a band edge, spin–orbit coupling mixes them, which can brighten a weak or forbidden transition, though not one that parity forbids, and can shrink the spread between polarisations.", "Spin–orbit coupling, which is left out, narrows the band gap by an estimated 0.22 eV, and may move the onsets by as much.", "The onsets share the error of HSE06's gap. In our tests on 44 magnetic insulators of 3d metals, HSE06 missed the measured gap, mostly an edge of absorption, by 0.7 eV on average, and was usually too wide.", "The remaining notes are on the crystal's structure and ground state.", "In our tests on five chlorides and bromides, the gap in r²SCAN with a U was up to 1.5 eV too narrow. We have tested no fluoride, whose gap may be several eV too narrow.", "With spin–orbit coupling a gap in r²SCAN+U is usually too narrow, so it needn't be nearer the real one than the gap without.", "r²SCAN+U can choose the wrong magnetic order, or give one to a crystal that really has none."], "values": {"refractive_index_at_long_wavelengths": 1.62, "electronic_permittivity": 2.63, "refractive_index_at_589_nm": 1.64, "refractive_index_at_589_nm_by_polarisation": {"along a": 1.63, "along b": 1.68, "along c": 1.62}, "birefringence_at_long_wavelengths": 0.044, "birefringence_at_589_nm": 0.06, "abbe_number": 39, "onset_of_direct_absorption_at_1_per_μm_eV": 3.99, "onset_above_band_gap_eV": 0.21, "onset_of_direct_absorption_at_10_per_μm_eV": 4.49, "direct_absorption_at_589_nm_per_μm": 0, "efficiency_of_an_ideal_solar_cell_0.5_μm_thick_by_direct_absorption_percent": 0.0}, "structure": {"cell": {"a": 7.422, "b": 7.249, "c": 10.466}, "sites": [["Cs", "4e", 0, 0.25, 0.6069], ["Ni", "4c", 0.25, 0.25, 0.25], ["Ir", "4a", 0, 0, 0], ["F", "4e", 0, 0.25, 0.3119], ["F", "4e", 0, 0.25, 0.9152], ["F", "16j", 0.2035, 0.049, 0.1213]], "relaxed_in": "r²SCAN+U (U = 2.4 eV on Ni)", "starting_structure": "a guess, made by putting other elements into a known structure and scaling its cell"}, "ground_state": {"method": "r²SCAN+U", "program": "dft", "energy_above_hull_meV_per_atom": 27, "magnetic_order": "antiferromagnetic"}, "notes_on_the_results": {"notes": ["Every transition is moved up by 1.61 eV, which makes the least direct gap 3.79 eV, as in HSE06. That is also its band gap.", "The transition across r²SCAN+U's least direct gap, at Γ, is forbidden or nearly so: its Kane energy 2|p|²/m is under 0.01 eV. No transition at that point up to 3.0 eV higher has a mean Kane energy of 1 eV.", "Some polarisation reaches 1 per μm at 3.98 eV, and at 4.73 eV all of them do, a spread of 0.76 eV. By axis, it is first reached at 4.73 eV along a, 3.98 eV along b and 4.71 eV along c.", "Up to 11 eV, the mean ε₂, smoothed by 0.1 eV, has peaks of 0.96 at 4.6 eV, 0.74 at 7.4 eV, 2.7 at 10.2 eV and 2.5 at 10.6 eV."]}, "run_times": {"this_property": ["HSE06 single point with band energies (18 atoms, 3×3×3 k-mesh, bands at 4 k-points, spin-polarised): 50 s on 16 vCPUs (Intel Xeon).", "r²SCAN+U single point with independent-particle optics (18 atoms, 5×5×5 k-mesh, 165 bands, k·p interpolation between the k-points, spin-polarised): 82 s on 16 vCPUs (Intel Xeon).", "r²SCAN+U single point with independent-particle optics (18 atoms, 5×5×5 k-mesh, 1 k-point for the optics, 47 empty bands, spin-polarised): 32 s on 16 vCPUs (Intel Xeon).", "Together these used 44 vCPU-minutes."]}}